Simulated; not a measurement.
{"formula": "Hf3Fe2Si3", "space_group": "Cmcm", "property": "Bader charges", "method": {"name": "r²SCAN, with Bader's analysis of the density", "program": "our DFT code", "known_error": "In our tests on over 100 crystals, our DFT code's and VASP's mean charges of an element differed by 0.01 e in the median, and by about 0.3 e at most, in perchlorates, where our DFT code's match a calculation with all the electrons."}, "notes": ["Sites are numbered by element in the order of the structure's list, and are given only where an element's atoms differ by 0.05 e or more.", "A Bader charge is not an oxidation state: in a salt it's usually smaller, and in an alloy it also counts how the atoms share the space.", "Our own script averages the atoms' charges, and gives any maximum of the density on a bond between two like atoms of a non-metal or metalloid to those atoms.", "Electrons between the atoms, as in an electride, count as an atom's unless the density has a maximum there.", "The values leave out spin–orbit coupling.", "The remaining notes are on the crystal's structure and ground state.", "r²SCAN puts the magnetic metals Cr, Fe and Co too low in energy beside many of their compounds, so one that has been made can seem unstable, most of all where that element is among its competing phases.", "r²SCAN can give a metal moments that are too large, or that the real one lacks, and can choose the wrong order."], "caution": "The crystal's structure or ground state is in some doubt; see the notes after the results.", "structure": {"cell": {"a": 3.803, "b": 9.994, "c": 12.963}, "sites": [["Hf", "4c", 0, 0.1328, 0.25], ["Hf", "8f", 0, 0.4227, 0.116], ["Fe", "8f", 0, 0.2774, 0.5839], ["Si", "4c", 0, 0.8349, 0.25], ["Si", "8f", 0, 0.1097, 0.0422]], "relaxed_in": "r²SCAN", "starting_structure": "a calculated one from the Materials Project"}, "values": {"mean_charges_e": {"Hf": 1.46, "Fe": -0.49, "Si": -1.13}, "charges_of_unlike_sites_e": {"Si1": -1.6, "Si2": -0.9}, "mean_basin_volumes_Å3": {"Hf": 14.4, "Fe": 13.6, "Si": 17.7}}, "ground_state": {"method": "r²SCAN", "program": "our DFT code", "energy_above_hull_meV_per_atom": 26, "magnetic_order": "antiferromagnetic"}, "notes_on_the_results": {"notes": ["The remaining notes are on the crystal's structure and ground state.", "In its magnetic order, a distortion shifts atoms by up to 0.02 Å, which is averaged out in the structure that is given."]}, "run_times": {"this_property": ["Our DFT code, r²SCAN single point with Bader charges (32 atoms, 210 k-points, spin-polarised): 98 s on 16 vCPUs (AMD EPYC)."]}}